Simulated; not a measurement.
{"formula": "SbAsSe3", "space_group": "Pnma", "property": "point defect", "of": {"defect": "As on Sb's site"}, "method": {"name": "DD-RSH-CAM supercell at one k-point, with the atoms held where r²SCAN+rVV10 left them after a search in PBEsol, and corrected for its size", "program": "VASP 6.6.1, with our DFT code for the band gap and the permittivities, and pydefect 0.10.1 for the correction"}, "notes": ["Charges from +2 to −2 were calculated, in a supercell of 60 atoms whose images lie 9.6 Å apart. There, at one mean-value k-point, away from Γ, VASP relaxed 16 defect structures with PBEsol, and then, with r²SCAN+rVV10, the best at each charge that the defect held. A relaxation stops, often at its first step in the second functional, once it is predicted to gain under 4 meV more in the first or 8 meV in the second, and that gain is counted. One that runs out of steps may have up to 50 meV left. The size correction (after Kumagai and Oba) uses a static permittivity of 23 to 132 by axis.", "An electron that might trap itself beside it wasn't sought. Only the nearest neighbours are listed, so longer bonds may be left out.", "The remaining notes are on the crystal's structure and ground state.", "Without spin–orbit coupling, a narrow gap in r²SCAN+rVV10 of a compound of Sb, Te, Hg or Tl can be too wide as well as too narrow."], "values": {"host_band_gap_eV": 0.84, "stable_charges": [0], "transition_levels": []}, "structure": {"cell": {"a": 9.62, "b": 3.872, "c": 13.866}, "sites": [["Sb", "4c", 0.0293, 0.25, 0.1361], ["As", "4c", 0.1468, 0.25, 0.555], ["Se", "4c", 0.1656, 0.25, 0.9725], ["Se", "4c", 0.2991, 0.25, 0.7099], ["Se", "4c", 0.5023, 0.25, 0.1199]], "relaxed_in": "r²SCAN+rVV10", "starting_structure": "a calculated one from the Alexandria database"}, "ground_state": {"method": "r²SCAN+rVV10", "program": "our DFT code", "energy_above_hull_meV_per_atom": 14, "magnetic_order": "none"}, "notes_on_the_results": {"notes": ["VASP then ran DD-RSH-CAM on one of the defect's structures and on the perfect cell, with the atoms held. Those are the states that were stable in r²SCAN or might become so, and the hybrid hasn't tested any other charge. The valence-band top is the perfect cell's highest level, moved by r²SCAN's step from its k-point to the true top, and the gap of 0.8 eV is DD-RSH-CAM's by our DFT code. These values leave out spin–orbit coupling, which narrows the ground state's gap by 0.03 eV. DD-RSH-CAM's share of exact exchange falls from 100% at short range to 6% at long range, which is the inverse of the crystal's electronic permittivity, and is half way between at 0.4 Å.", "The defect is neutral at every Fermi level, with no level found in the gap. No positive state was found to be stable in the gap. No negative state was found to be stable in the gap.", "Counting from the valence-band top, the study from r²SCAN+rVV10's energies, in HSE06's gap of 0.9 eV, has no level in the gap.", "At a charge of 0, it has 5 Se at 2.42 to 3.09 Å, where Sb had 5 Se at 2.62 to 3.09 Å, and lies 0.3 Å off the site."], "on_the_method": {"known_error": "This sort of defect wasn't checked systematically, but donors' levels deeper than 0.1 eV were 0.4 eV from measured ones on average, and anion vacancies' 0.2 eV."}}, "run_times": {"this_property": ["Our DFT code, r²SCAN DFPT permittivity and Born charges with their ground state (20 atoms, 72 k-points, further k-points of its own for the field's response): 28 min on 4 vCPUs (Intel Xeon Platinum 8259CL).", "Our DFT code, RPA@r²SCAN dielectric matrix at one q-point with its ground state (20 atoms, 2 k-points, 2,154 empty bands, 100 eV screening cutoff): 3.6 min on 16 vCPUs (Intel Xeon).", "Our DFT code, DD-RSH-CAM single point (20 atoms, 32 k-points): 5.6 min on 32 vCPUs (Intel Xeon).", "Our DFT code, DD-RSH-CAM's screened stand-in single point with band energies (20 atoms, 32 k-points, bands at 9 k-points): 4.2 min on 32 vCPUs (AMD EPYC).", "Our DFT code, r²SCAN single point, 2 runs (20 atoms): 14 s (20 k-points) and 42 s (72 k-points) on 4 vCPUs.", "Our DFT code, r²SCAN single point with band energies (20 atoms, 48 k-points, bands at 75 k-points): 3 s on one H100 GPU.", "Our DFT code, r²SCAN single point with band energies, 4 runs (20 atoms, 48 k-points): from 17 s (bands at 17 k-points) to 67 s (bands at 24 k-points) on 4 vCPUs, summing to 2.1 min.", "Our DFT code, HSE06 single point with band energies (20 atoms, 32 k-points, bands at 9 k-points): 10 min on 32 vCPUs (Intel Xeon).", "Our DFT code, r²SCAN single point with band energies (20 atoms, 48 k-points, bands at 4 k-points): 35 s on 4 vCPUs (Intel Xeon 6975P-C).", "Our DFT code, r²SCAN DFPT Γ-point phonons, permittivity and Born charges with their ground state (20 atoms, 72 k-points, further k-points of its own for the field's response): 14 s on one H100 GPU.", "pydefect, finite-size charge corrections, 14 runs: 2 to 3 s each on 4 vCPUs (AMD EPYC), summing to 39 s.", "Its runs, timed or not, include those on the perfect crystal, and the semilocal search for the defect's structures."]}}